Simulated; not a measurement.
{"formula": "PaCl4F", "space_group": "I4/m", "property": "electric field gradients and quadrupole couplings", "method": {"name": "r²SCAN+rVV10", "program": "dft", "known_error": "In our tests on 74 crystals, 83 quadrupole couplings of various elements lay typically 10% from the measured ones, and within 25% four times in five, though small ones can be far off."}, "notes": ["The gradients are for atoms at rest. Vzz is the tensor's principal value of largest size. A coupling is the size of eQVzz/h, for the isotope's tabulated quadrupole moment Q (Stone, IAEA, INDC(NDS)-0833, 2021). The gradients are calculated with harder PAW data than usual, which can change the gradients at elements other than Pa by about a tenth.", "Spin–orbit coupling is left out, which can move the gradients at and beside Pa. In our tests it moved some heavy elements' by next to nothing, and Bi's in Bi₂Se₃ by over half.", "The remaining notes are on the crystal's structure and ground state.", "Few compounds of Pa have been made, so a missing competing phase is likelier than usual.", "Where empty 5f levels set the gap, that in r²SCAN+rVV10 can be far narrower than a hybrid functional's, and we haven't tested it against measurement.", "With spin–orbit coupling a gap in r²SCAN+rVV10 is usually too narrow, so it needn't be nearer the real one than the gap without."], "structure": {"cell": {"a": 8.584, "c": 4.516}, "sites": [["Pa", "2a", 0, 0, 0], ["Cl", "8h", 0.0797, 0.2799, 0], ["F", "2b", 0, 0, 0.5]], "relaxed_in": "r²SCAN+rVV10", "starting_structure": "a calculated one from the Alexandria database"}, "values": {"sites": {"Pa": {"Vzz_1e21_V_per_m2": 12.5, "asymmetry": 0.0, "Vzz_axis": "along c (towards a neighbouring F)"}, "Cl": {"Vzz_1e21_V_per_m2": 3.74, "asymmetry": 0.69, "isotope": "35Cl", "quadrupole_coupling_size_MHz": 7.39, "highest_NQR_line_MHz": 3.98}, "F": {"Vzz_1e21_V_per_m2": 6.34, "asymmetry": 0.0}}}, "ground_state": {"method": "r²SCAN+rVV10", "program": "dft", "energy_above_hull_meV_per_atom": 23, "magnetic_order": "none"}, "run_times": {"this_property": ["r²SCAN+rVV10 single point with electric field gradients (6 atoms, 256 k-points, 800 eV cutoff): 71 s on 4 vCPUs (Intel Xeon)."]}}